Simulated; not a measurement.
{"title": "Sn in place of Si, by its depth in H-covered Si(001)-2×1, strained by +3.0% in its plane", "sort": "surface segregation", "process": "epitaxy on Si from the vapour, or its doping, pretreatment or contamination", "equation": "Sn (deep) + Si (shallow) → Sn (shallow) + Si (deep)", "surface": "H-covered Si(001)-2×1, strained by +3.0% in its plane: rows of dimers, eight to a cell. Each dangling bond bears H.", "series": [{"series": "surface segregation, as the dopant changes (crystal: Si; face: (001)-2×1; cover: H; strain: strained by +3.0% in its plane)", "what_changes": "the dopant", "here": "Sn"}, {"series": "surface segregation, as the strain changes (dopant: Sn; crystal: Si; face: (001)-2×1; cover: H)", "what_changes": "the strain", "here": "strained by +3.0% in its plane"}, {"series": "surface segregation, as the cover changes (dopant: Sn; crystal: Si; face: (001)-2×1; strain: strained by +3.0% in its plane)", "what_changes": "the cover", "here": "H"}], "method": {"slab": "The slab has 14 atomic layers, and was built, before its strain, at the bulk's r²SCAN+rVV10 lattice constants. Its lowest two layers are held, as is the underside's ending of H. The top's reconstruction and cover were chosen, and weren't tested against others. The dopant was relaxed from the lattice's sites. No other form, such as an interstitial, was searched for. For this record DFT relaxed all but the 64 held atoms of the slab's 272 (SnSi₂₂₃H₄₈), in a periodic cell of 15.84 by 15.84 Å at 90° (2.51 nm²) that is 32.5 Å high.", "dft": "Plane-wave PAW DFT in our DFT code, with a cutoff of 510 eV (around which the plane waves fade out), the single k-point (0.25, 0.25), Gaussian smearing of 0.02 eV and a dipole correction. Structures were converged on r²SCAN+rVV10's own forces, to 0.03 eV/Å unless a doubt says otherwise, by our optimiser, in which a learned potential only chooses the next point. Each energy is then a single point with a search for lower electronic states, magnetic ones included. The values in HSE06-D3(BJ), rev-vdW-DF2 and RPBE are such single points on r²SCAN+rVV10's structures, and not those methods' own minima or saddles. RPBE has no dispersion term, so can put a state that dispersion binds, as it does a large adsorbed molecule, far too high.", "search": "Each slab was relaxed by DFT from the built lattice, with no search for rebuilt forms, so a lower form may exist."}, "known_errors": ["This sort of step missed our check against measurements. Against 6 measured segregation enthalpies on Si(001) and Ge(001), r²SCAN+rVV10 was off by 0.29 eV on average (53% of their mean size), and too low in 4. On the same structures the error was 0.30 eV (53%) in HSE06-D3(BJ), 0.26 eV (47%) in rev-vdW-DF2, 0.28 eV (51%) in RPBE. Of 9 differences over 0.3 eV between those cases, r²SCAN+rVV10 had the right sign in 8, and was off by 0.39 eV (72%) on average. The references are all one laboratory's, from growth that may not have reached equilibrium, and no compound was checked.", "On our structures, mostly of non-metals, VASP's single points repeated 133 of r²SCAN+rVV10's barriers to 0.008 eV on average (1% of their mean size), and 159 reaction energies to 0.012 eV (1%). A finer k-mesh moved such values by under 0.01 eV on average (under 1%), and by 0.17 eV at most.", "Segregation energies can depend more on the k-mesh than that average, where the dopant gives a carrier. A dopant can also give its carrier to the surface's own states, and its energy then needn't have levelled off by the deep reference's layer.", "Energies are electronic ones, extrapolated to no smearing, with no zero-point, thermal or entropy terms and no spin–orbit coupling. They hold for this slab and coverage, and the slab's size wasn't varied for this case."], "values": [{"quantity": "segregation energy to the top atomic layer", "definition": "The neutral slab's energy with the Sn atom there, less that with it in the ninth atomic layer, so it's negative where the shallower site is favoured. There is one Sn atom to 251 Å² of the face, so neither state is the dilute bulk's. In a covered site the Sn atom starts bonded to that site's H.", "eV": {"r²SCAN+rVV10": -0.01, "HSE06-D3(BJ)": 0.02, "rev-vdW-DF2": -0.05, "RPBE": -0.06}, "agreement": "The slab's 3 methods with dispersion lie on both sides of zero, and span 0.07 eV."}, {"quantity": "segregation energy to the second atomic layer", "definition": "As for the value before, at this site.", "eV": {"r²SCAN+rVV10": -0.19, "HSE06-D3(BJ)": -0.15, "rev-vdW-DF2": -0.2, "RPBE": -0.19}, "agreement": "The slab's 3 methods with dispersion agree on the sign, and span 0.05 eV, or 26% of r²SCAN+rVV10's value. RPBE, without dispersion, has the same sign as r²SCAN+rVV10."}, {"quantity": "segregation energy to the third atomic layer (between the dimer rows)", "definition": "As for the value before, at this site.", "eV": {"r²SCAN+rVV10": -0.33, "HSE06-D3(BJ)": -0.31, "rev-vdW-DF2": -0.32, "RPBE": -0.32}, "agreement": "The slab's 3 methods with dispersion agree on the sign, and span 0.02 eV, or 6% of r²SCAN+rVV10's value. RPBE, without dispersion, has the same sign as r²SCAN+rVV10."}, {"quantity": "segregation energy to the third atomic layer (under a dimer row)", "definition": "As for the value before, at this site.", "eV": {"r²SCAN+rVV10": 0.15, "HSE06-D3(BJ)": 0.18, "rev-vdW-DF2": 0.13, "RPBE": 0.14}, "agreement": "The slab's 3 methods with dispersion agree on the sign, and span 0.05 eV, or 33% of r²SCAN+rVV10's value. RPBE, without dispersion, has the same sign as r²SCAN+rVV10."}, {"quantity": "segregation energy to the fourth atomic layer (between the dimer rows)", "definition": "As for the value before, at this site.", "eV": {"r²SCAN+rVV10": -0.21, "HSE06-D3(BJ)": -0.2, "rev-vdW-DF2": -0.2, "RPBE": -0.21}, "agreement": "The slab's 3 methods with dispersion agree on the sign, and span 0.01 eV, or 5% of r²SCAN+rVV10's value. RPBE, without dispersion, has the same sign as r²SCAN+rVV10."}, {"quantity": "segregation energy to the fourth atomic layer (under a dimer row)", "definition": "As for the value before, at this site.", "eV": {"r²SCAN+rVV10": 0.18, "HSE06-D3(BJ)": 0.18, "rev-vdW-DF2": 0.16, "RPBE": 0.17}, "agreement": "The slab's 3 methods with dispersion agree on the sign, and span 0.02 eV, or 11% of r²SCAN+rVV10's value. RPBE, without dispersion, has the same sign as r²SCAN+rVV10."}, {"quantity": "segregation energy to the sixth atomic layer", "definition": "As for the value before, at this site.", "eV": {"r²SCAN+rVV10": -0.01, "HSE06-D3(BJ)": -0.01, "rev-vdW-DF2": -0.01, "RPBE": -0.02}, "agreement": "The slab's 3 methods with dispersion agree on the sign, and span 0.00 eV."}], "states": {"about": "All of these are r²SCAN+rVV10's, unless a key names another method. An atom's number is its place in the cell, and a bonded neighbour is any atom within about 1.3 times the sum of the covalent radii, which at a saddle can be a mere contact. Bader's charges are left out where their basins were doubtful, and on a slab with covalent bonds between like atoms, where their signs can mislead. Löwdin's are on another scale, and are too positive by the electrons that their orbitals miss, as their mean shows. A slab's gap and edges are those of the whole thin slab at its k-points, surface states and underside included, so they aren't the material's own. Those points omit Γ, so they can overstate even the slab's gap, and serve only to compare states. The dipole is the whole cell's, and is positive where its positive end is on top.", "each": [{"state": "Sn in the top atomic layer", "formula": "SnSi₂₂₃H₄₈", "forms_relaxed_by_dft": 1, "bonded_neighbours_Å": {"Sn11": "H271 1.72, Si23 2.60, Si27 2.60, Si12 2.64"}, "loewdin_charges_e": {"Sn11": 0.28, "mean of all atoms": 0.04}, "gap_eV": {"r²SCAN+rVV10": 1.06, "HSE06-D3(BJ)": 1.48}, "band_edges_from_the_vacuum_eV": {"r²SCAN+rVV10": {"highest_filled": -4.98, "lowest_empty": -3.92}, "HSE06-D3(BJ)": {"highest_filled": -5.2, "lowest_empty": -3.72}}, "dipole_e_Å": 0.14, "positions_Å": "Sn11 8.66 7.92 24.31; Si12 11.29 7.92 24.13; Si23 8.02 5.84 22.89; Si27 8.02 10.00 22.89; H271 8.07 7.92 25.92"}, {"state": "Sn in the second atomic layer", "formula": "SnSi₂₂₃H₄₈", "forms_relaxed_by_dft": 1, "bonded_neighbours_Å": {"Sn23": "Si7 2.59, Si11 2.59, Si38 2.60, Si39 2.60"}, "loewdin_charges_e": {"Sn23": 0.15, "mean of all atoms": 0.04}, "gap_eV": {"r²SCAN+rVV10": 1.06, "HSE06-D3(BJ)": 1.49}, "band_edges_from_the_vacuum_eV": {"r²SCAN+rVV10": {"highest_filled": -4.97, "lowest_empty": -3.91}, "HSE06-D3(BJ)": {"highest_filled": -5.19, "lowest_empty": -3.7}}, "dipole_e_Å": 0.16, "positions_Å": "Si7 8.78 3.77 24.24; Si11 8.78 8.10 24.24; Sn23 7.97 5.94 23.08; Si38 5.79 5.94 21.66; Si39 9.96 5.94 21.40"}, {"state": "Sn in the third atomic layer (between the dimer rows)", "formula": "SnSi₂₂₃H₄₈", "forms_relaxed_by_dft": 1, "bonded_neighbours_Å": {"Sn38": "Si22 2.59, Si23 2.59, Si58 2.59, Si54 2.59"}, "loewdin_charges_e": {"Sn38": 0.18, "mean of all atoms": 0.04}, "gap_eV": {"r²SCAN+rVV10": 1.06, "HSE06-D3(BJ)": 1.49}, "band_edges_from_the_vacuum_eV": {"r²SCAN+rVV10": {"highest_filled": -4.97, "lowest_empty": -3.91}, "HSE06-D3(BJ)": {"highest_filled": -5.19, "lowest_empty": -3.7}}, "dipole_e_Å": 0.16, "positions_Å": "Si22 3.67 5.94 23.05; Si23 8.21 5.94 23.05; Sn38 5.94 5.94 21.80; Si54 5.94 3.84 20.28; Si58 5.94 8.04 20.28"}, {"state": "Sn in the third atomic layer (under a dimer row)", "formula": "SnSi₂₂₃H₄₈", "forms_relaxed_by_dft": 1, "bonded_neighbours_Å": {"Sn39": "Si59 2.54, Si55 2.54, Si23 2.58, Si24 2.58"}, "loewdin_charges_e": {"Sn39": 0.17, "mean of all atoms": 0.04}, "gap_eV": {"r²SCAN+rVV10": 1.06, "HSE06-D3(BJ)": 1.49}, "band_edges_from_the_vacuum_eV": {"r²SCAN+rVV10": {"highest_filled": -4.99, "lowest_empty": -3.93}, "HSE06-D3(BJ)": {"highest_filled": -5.21, "lowest_empty": -3.72}}, "dipole_e_Å": 0.13, "positions_Å": "Si23 7.92 5.94 23.08; Si24 11.87 5.94 23.08; Sn39 9.90 5.94 21.43; Si55 9.90 3.81 20.03; Si59 9.90 8.06 20.03"}, {"state": "Sn in the fourth atomic layer (between the dimer rows)", "formula": "SnSi₂₂₃H₄₈", "forms_relaxed_by_dft": 1, "bonded_neighbours_Å": {"Sn58": "Si74 2.58, Si75 2.58, Si38 2.58, Si42 2.58"}, "loewdin_charges_e": {"Sn58": 0.17, "mean of all atoms": 0.04}, "gap_eV": {"r²SCAN+rVV10": 1.07, "HSE06-D3(BJ)": 1.49}, "band_edges_from_the_vacuum_eV": {"r²SCAN+rVV10": {"highest_filled": -4.98, "lowest_empty": -3.91}, "HSE06-D3(BJ)": {"highest_filled": -5.19, "lowest_empty": -3.7}}, "dipole_e_Å": 0.15, "positions_Å": "Si38 5.94 5.79 21.85; Si42 5.94 10.04 21.85; Sn58 5.94 7.92 20.38; Si74 3.88 7.92 18.82; Si75 8.00 7.92 18.82"}, {"state": "Sn in the fourth atomic layer (under a dimer row)", "formula": "SnSi₂₂₃H₄₈", "forms_relaxed_by_dft": 1, "bonded_neighbours_Å": {"Sn59": "Si43 2.54, Si39 2.54, Si76 2.54, Si75 2.54"}, "loewdin_charges_e": {"Sn59": 0.15, "mean of all atoms": 0.04}, "gap_eV": {"r²SCAN+rVV10": 1.07, "HSE06-D3(BJ)": 1.49}, "band_edges_from_the_vacuum_eV": {"r²SCAN+rVV10": {"highest_filled": -4.98, "lowest_empty": -3.92}, "HSE06-D3(BJ)": {"highest_filled": -5.2, "lowest_empty": -3.71}}, "dipole_e_Å": 0.14, "positions_Å": "Si39 9.90 5.79 21.51; Si43 9.90 10.04 21.51; Sn59 9.90 7.92 20.12; Si75 7.72 7.92 18.82; Si76 12.08 7.92 18.82"}, {"state": "Sn in the sixth atomic layer", "formula": "SnSi₂₂₃H₄₈", "forms_relaxed_by_dft": 1, "bonded_neighbours_Å": {"Sn87": "Si102 2.55, Si71 2.56, Si75 2.56, Si103 2.57"}, "loewdin_charges_e": {"Sn87": 0.17, "mean of all atoms": 0.04}, "gap_eV": {"r²SCAN+rVV10": 1.07, "HSE06-D3(BJ)": 1.49}, "band_edges_from_the_vacuum_eV": {"r²SCAN+rVV10": {"highest_filled": -4.98, "lowest_empty": -3.91}, "HSE06-D3(BJ)": {"highest_filled": -5.19, "lowest_empty": -3.7}}, "dipole_e_Å": 0.14, "positions_Å": "Si71 7.86 3.82 19.01; Si75 7.86 8.06 19.01; Sn87 7.88 5.94 17.59; Si102 5.79 5.94 16.12; Si103 10.04 5.94 16.19"}, {"state": "Sn in the ninth atomic layer", "formula": "SnSi₂₂₃H₄₈", "forms_relaxed_by_dft": 1, "bonded_neighbours_Å": {"Sn139": "Si122 2.55, Si151 2.56, Si155 2.56, Si123 2.56"}, "loewdin_charges_e": {"Sn139": 0.17, "mean of all atoms": 0.04}, "gap_eV": {"r²SCAN+rVV10": 1.06, "HSE06-D3(BJ)": 1.49}, "band_edges_from_the_vacuum_eV": {"r²SCAN+rVV10": {"highest_filled": -4.98, "lowest_empty": -3.92}, "HSE06-D3(BJ)": {"highest_filled": -5.19, "lowest_empty": -3.71}}, "dipole_e_Å": 0.14, "positions_Å": "Si122 5.79 7.92 15.00; Si123 10.04 7.92 15.06; Sn139 7.93 7.92 13.61; Si151 7.93 5.80 12.18; Si155 7.93 10.03 12.18"}]}, "run_times": ["r²SCAN+rVV10 relaxation in our DFT code, with the learned potential PET-MAD choosing the steps, 8 runs (272 atoms): 157 to 383 s each on 16 vCPUs (AMD EPYC, Intel Xeon).", "r²SCAN+rVV10 single point in our DFT code, with a search for lower electronic states, 8 runs (272 atoms): 202 to 815 s each on 16 vCPUs (AMD EPYC, Intel Xeon).", "rev-vdW-DF2 single point in our DFT code, with a search for lower electronic states, 8 runs (272 atoms): 153 to 328 s each on 16 vCPUs (AMD EPYC, AMD EPYC 9755, Intel Xeon).", "RPBE single point in our DFT code, with a search for lower electronic states, 8 runs (272 atoms): 124 to 492 s each on 16 vCPUs (AMD EPYC, Intel Xeon).", "HSE06-D3(BJ) single point in our DFT code, with a search for lower electronic states, 8 runs (272 atoms): 36 to 48 s each on one H100."]}